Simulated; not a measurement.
{"formula": "SrMgF4", "space_group": "Cmc2_1", "property": "lattice thermal conductivity", "of": {"temperature_K": 300}, "method": {"name": "harmonic phonons by finite displacements in r²SCAN", "program": "Our DFT code for the forces and phonopy 4.13 for the interpolation, with our own scripts for the force constants and sums", "known_error": "In our tests of r²SCAN, 11 of 136 crystals with a measured structure had an imaginary mode, and in 7 crystals whose lowest mode was at 20i to 73i cm⁻¹, VASP's lay within 9 cm⁻¹ of it."}, "notes": ["Wavevectors q are in the reciprocal axes of the conventional cell.", "The remaining notes are on the crystal's structure and ground state.", "The gap of a halide in r²SCAN is typically 25 to 35% too narrow, by our tests."], "values": {"conductivity_W_per_m_K": null}, "structure": {"cell": {"a": 3.942, "b": 14.403, "c": 5.61}, "sites": [["Sr", "4a", 0, 0.1578, 0], ["Mg", "4a", 0, 0.4156, 0.0532], ["F", "4a", 0, 0.0844, 0.5743], ["F", "4a", 0, 0.2984, 0.2457], ["F", "4a", 0, 0.3384, 0.7684], ["F", "4a", 0, 0.4659, 0.3888]], "relaxed_in": "r²SCAN", "starting_structure": "a measured one from the Crystallography Open Database"}, "ground_state": {"method": "r²SCAN", "program": "our DFT code", "energy_above_hull_meV_per_atom": 18, "magnetic_order": "none"}, "notes_on_the_results": {"notes": ["No conductivity was calculated, since the Boltzmann equation needs every phonon to be real.", "There are imaginary modes at 1 of the 6 wavevectors that were calculated. The lowest calculated mode is 17i cm⁻¹ at q = (1/2, 1/2, 1/2). It has 50% of its kinetic energy on F and 50% on Sr. F moves furthest. So the crystal would probably distort at 0 K, unless zero-point motion prevents it. Heat can make such a structure stable, which harmonic phonons can't show. The interpolation between the waves goes down to 31i cm⁻¹, which may be its own error."]}, "run_times": {"this_property": ["Our DFT code, r²SCAN single point, 25 runs (12 atoms, 80 k-points): 11 to 21 s each on 4 vCPUs (AMD EPYC), summing to 6.4 min.", "Our DFT code, r²SCAN single point, 72 runs (24 atoms, 40 k-points): 8 to 16 s each on 16 vCPUs (AMD EPYC), summing to 13 min.", "Our DFT code, r²SCAN DFPT permittivity and Born charges with their ground state (12 atoms, 60 k-points, further k-points of its own for the field's response): 14 s on 4 vCPUs (AMD EPYC 9R14).", "phonopy, phonon spectrum and thermal properties from given force constants (12 atoms): 8 s on 4 vCPUs (Intel Xeon).", "phonopy, phonon density of states from given force constants (12 atoms): 4 s on 4 vCPUs (Intel Xeon).", "Together these used 3.8 vCPU-hours."]}}